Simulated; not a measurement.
{"formula": "ZnMoO4", "space_group": "P2/c", "property": "a calculation that gave no result", "of": {"calculation": "a search for hops in a learned potential", "settings": {"ion": "O", "by": "interstitial"}}, "method": {"name": "a search for hops in a learned potential, for the crystal as relaxed in r²SCAN", "program": "UPET 0.3.1, and the DFT code"}, "notes": ["The remaining notes are on the crystal's structure and ground state.", "The gap in r²SCAN is typically 20 to 30% too narrow, by our tests."], "structure": {"cell": {"a": 4.677, "b": 5.742, "c": 4.869, "beta": 90.12}, "sites": [["Zn", "2e", 0, 0.1873, 0.25], ["Mo", "2f", 0.5, 0.6898, 0.25], ["O", "4g", 0.2444, 0.1233, 0.5942], ["O", "4g", 0.2825, 0.3945, 0.0598]], "relaxed_in": "r²SCAN", "starting_structure": "a calculated one from the Materials Project"}, "ground_state": {"method": "r²SCAN", "program": "dft", "energy_above_hull_meV_per_atom": 0, "magnetic_order": "none"}, "notes_on_the_results": {"notes": ["No barrier is given for interstitial O, since the search in the learned potential failed to reach the saddle of a hop that may decide the barrier, and a second search, in PET-OMat, gave no sound path either. So DFT had no sound path to calculate. The search ran in the learned potential PET-MAD, in a supercell of 48 atoms that repeats every 8.9 Å, with the crystal's lattice held. The interstitial and its saddles were then relaxed again in a cell of 288 atoms (15.1 Å), whose energies are given. The potential has no notion of charge. The interstitial can rest in several forms. Form A is at (0.32, 0.02, 0.66), with 1 Mo at 2.00 Å, 1 Zn at 2.08 Å and 1 O at 1.44 Å. Form B, which is 0.03 eV higher, is at (0.68, 0.15, 0.04), with 1 Mo at 1.99 Å, 1 Zn at 2.02 Å and 1 O at 1.43 Å. Form C, which is 0.14 eV higher, is at (0.31, 0.24, 0.12), with 1 Zn at 1.93 Å, 1 Mo at 2.06 Å and 1 O at 1.44 Å. Form D, which is 0.14 eV higher, is at (0.17, 0.55, 0.41), with 1 Mo at 1.94 Å and 1 O at 1.44 Å. Energies are counted from the interstitial's lowest form. The interstitial's lowest hops are one from form A to form B, of 0.77 Å, with its saddle at 0.12 eV; one from form D to form C, in which 2 atoms move together, by 0.96 and 0.94 Å, at 0.23 eV; one from form D to form D, in which 2 atoms move together, by 1.98 and 0.96 Å, at 1.05 eV; one from form A to form C, of 2.44 Å, at 1.16 eV in the smaller cell; one from form B to form D, in which 2 atoms move together, by 2.44 and 0.77 Å, at 1.62 eV in the smaller cell. A saddle that is given only for the smaller cell couldn't be followed into the larger. Of 40 candidate hops, 6 were followed to a saddle. As the potential relaxes them, without DFT, the hops that it followed to a saddle cross the crystal along c at 1.05 eV, which is at best an upper limit. That figure doesn't count as a value. Halfway along, and roughly relaxed by the potential in the smaller cell, 2 hops whose saddles weren't reached lie at 0.26 eV and 0.38 eV. The search broke down there, so that is no result. Their bands had their highest images at 1.41 eV and 11.95 eV when given up, which is no result either. The search was then repeated with PET-OMat as the potential. As the potential relaxes them, without DFT, the hops that it followed to a saddle cross the crystal along c at 0.16 eV, which is at best an upper limit. That figure doesn't count as a value. Halfway along, and roughly relaxed by the potential in the smaller cell, 2 hops whose saddles weren't reached lie at 0.08 eV and 0.16 eV. The search broke down there, so that is no result. Their bands had their highest images at 14.56 eV and 4.22 eV when given up, which is no result either. Every barrier, place, length and energy here, but the perfect crystal's, comes from structures that the learned potential relaxed and DFT didn't. Fixed settings of the search for hops, unless a run says otherwise: BFGS relaxes the defect's forms to 0.015 eV/Å or for 150 steps, whichever comes first. Each hop is first relaxed halfway along, in up to 5 of the roomiest ways past the atoms in between. Only hops that may bear on a barrier, and a few more, get a band, by one of those ways. Another way gets one only if its middle lies below that band's top, so a lower way can be missed. A band starts with 5 to 9 images between its ends, and has springs of 1 eV/Å² and the improved tangent. FIRE moves it to 0.3 eV/Å or for 25 steps, and then, with its top image climbing and looser limits for the others, to 0.04 eV/Å or for 80 steps. A band that passes a resting place is split there. A top image that hasn't settled is then moved on its own, by BFGS. A hop is given up if its ends relax to other places, if over 0.12 eV/Å is left on its top image, or if an atom jumps over 2.2 Å between images. In a larger cell BFGS relaxes each form and saddle to 0.01 eV/Å or for 110 steps, with a saddle kept from moving along its band. Any band still running 120 minutes into the search is stopped, and so is any relaxation at 180 minutes. Within one search, any second potential only recalculates the energies, with no atom moved, and its figures aren't given here."]}, "run_times": {"this_calculation": ["The learned potential PET-MAD, relaxations and nudged elastic bands for an interstitial's hops, then single points of the smaller cell in PET-OMat (49 atoms, at least 6 paths, minima and saddles relaxed again with 289 atoms): 39 min on 16 vCPUs (AMD EPYC).", "The learned potential PET-OMat, relaxations and nudged elastic bands for an interstitial's hops, then single points of the smaller cell in PET-MAD (49 atoms, at least 10 paths, minima and saddles relaxed again with 289 atoms): 33 min on 16 vCPUs (AMD EPYC).", "Together these used 19 vCPU-hours."]}}